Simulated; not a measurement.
{"material": "amorphous Fe₆₃Ni₂₃Hf₁₄", "nominal_atomic_percent": {"Fe": 63.0, "Hf": 14.0, "Ni": 23.0}, "how_its_cells_were_made": "The learned potential PET-OMat-S 1.0 cooled 4 melts of about 100 atoms (starting temperature 1600 to 2000 K) at 13 to 16 K/ps, with its pressure corrected to DFT's, to 45% of their starting temperature, and then to 300 K in a few ps. VASP, in r²SCAN at one k-point, with collinear spin from a ferromagnetic start, then relaxed each glass's atoms and volume at 0 K. So fast a quench leaves more disorder than a real glass has, and the composition may really crystallise or unmix.", "cell": "Number 4 of 4. One cell's values scatter about the glass's.", "atoms_in_the_cell": {"Fe": 63, "Hf": 14, "Ni": 23}, "structure": {"method": "A learned potential's quench, relaxed in r²SCAN by VASP.", "cubic_cell_side_angstrom": 10.902, "positions_angstrom": {"Fe": [[0.73, 0.39, 8.58], [5.44, 2.65, 6.85], [5.68, 4.48, 8.84], [3.89, 5.95, 9.28], [3.87, 10.09, 4.75], [5.12, 3.4, 4.5], [1.4, 10.78, 5.8], [10.72, 5.95, 8.55], [10.49, 1.75, 6.89], [8.15, 8.91, 1.66], [7.2, 2.38, 2.02], [3.37, 3.52, 8.18], [7.88, 7.07, 0.08], [3.85, 6.95, 0.71], [0.58, 6.38, 6.16], [9.41, 10.68, 5.73], [5.16, 2.17, 9.32], [2.83, 9.86, 8.03], [5.28, 9.49, 7.71], [3.06, 2.83, 2.95], [9.06, 3.01, 0.06], [1.85, 9.33, 3.58], [7.73, 4.87, 1.28], [0.98, 2.32, 4.78], [8.06, 5.09, 9.74], [2.39, 8.47, 5.87], [7.29, 2.54, 4.52], [2.0, 9.89, 10.28], [9.51, 1.71, 4.34], [2.93, 3.85, 5.58], [3.61, 1.54, 5.23], [7.41, 6.55, 5.39], [9.25, 1.36, 9.23], [9.33, 7.48, 6.52], [5.46, 4.07, 2.24], [2.29, 0.65, 3.39], [10.68, 10.69, 3.66], [7.45, 4.76, 3.74], [0.93, 10.25, 1.49], [2.85, 1.33, 9.51], [4.87, 10.77, 9.93], [6.74, 0.6, 8.14], [5.42, 8.16, 5.45], [5.06, 1.11, 3.18], [4.24, 0.76, 7.49], [7.44, 2.96, 8.65], [2.5, 1.39, 0.99], [1.71, 5.73, 10.82], [9.08, 10.36, 7.93], [2.06, 1.81, 7.14], [10.1, 5.16, 0.16], [1.37, 7.11, 3.92], [10.53, 8.45, 2.63], [6.82, 4.43, 6.34], [10.88, 8.72, 5.12], [5.21, 5.79, 4.73], [4.42, 8.43, 9.75], [6.42, 3.52, 10.9], [0.41, 5.97, 2.08], [8.94, 6.64, 2.23], [3.83, 7.88, 3.56], [1.22, 3.71, 1.29], [2.14, 7.59, 9.39]], "Hf": [[9.77, 3.77, 2.67], [7.47, 9.65, 9.94], [0.38, 8.72, 7.83], [9.2, 0.51, 1.33], [6.28, 0.16, 5.55], [9.5, 4.25, 5.69], [3.12, 5.41, 2.78], [6.38, 7.0, 8.16], [3.84, 9.91, 1.6], [10.61, 7.79, 0.03], [0.88, 3.35, 9.4], [8.24, 8.76, 4.27], [3.69, 3.85, 0.08], [6.21, 6.9, 2.56]], "Ni": [[9.94, 6.41, 4.27], [7.7, 0.29, 3.42], [0.37, 1.25, 10.81], [8.43, 5.65, 7.58], [5.87, 9.48, 3.29], [7.48, 9.01, 6.9], [0.44, 1.73, 2.34], [5.81, 5.92, 10.86], [8.15, 1.95, 6.66], [5.86, 8.53, 0.71], [0.87, 3.95, 6.82], [7.16, 1.32, 10.55], [3.88, 7.52, 7.42], [9.62, 3.67, 8.27], [10.19, 10.09, 10.12], [0.98, 4.71, 4.31], [2.17, 5.75, 7.76], [6.51, 10.78, 1.37], [1.92, 7.86, 1.57], [2.98, 6.24, 5.44], [4.54, 5.18, 6.9], [8.93, 7.84, 8.85], [4.91, 1.67, 0.86]]}}, "density": {"method": "The volume that VASP's r²SCAN gave after the learned potential's quench.", "known_error": "Against 31 measured amorphous metals it was 3% high on average, and its root-mean-square error in a change was 9%.", "g_per_cm3": 9.44}}